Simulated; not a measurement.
{"formula": "Cs7NaSi8", "space_group": "Pa-3", "property": "effective masses", "method": {"name": "r²SCAN without spin–orbit coupling or phonons, as the bare bands' conductivity masses, averaged over each edge's carriers at 300 K", "program": "The DFT code and BoltzTraP2 26.3.1", "known_error": "We have no test on bands as narrow as its holes', whose masses depend strongly on the functional, and whose real carriers often hop as small polarons, while in our tests the electrons' masses of 12 semiconductors were 8% off HSE06's."}, "notes": ["The distance to the next band is the least at one k-point, among the states within 0.1 eV of the edge.", "Spin–orbit coupling splits a degenerate valence top, and in our tests on nine cubic crystals made the holes' density-of-states mass 1.8 times lighter.", "The remaining notes are on the crystal's structure and ground state.", "The gap in r²SCAN is typically 20 to 30% too narrow, by our tests."], "structure": {"cell": {"a": 13.559}, "sites": [["Cs", "4a", 0, 0, 0], ["Cs", "24d", 0.0435, 0.2262, 0.3119], ["Na", "4b", 0.5, 0.5, 0.5], ["Si", "8c", 0.3066, 0.3066, 0.3066], ["Si", "24d", 0.0619, 0.6962, 0.9238]], "relaxed_in": "r²SCAN", "starting_structure": "a calculated one from the Materials Project"}, "values": {"electron_mass_mₑ": 0.77, "electron_density_of_states_mass_mₑ": 1.9, "effective_density_of_conduction_states_at_300_K_per_cm3": 6.7e+19, "conduction_bottom_at": "R", "distance_to_the_next_conduction_band_eV": 0.0, "hole_mass_mₑ": 9.4, "hole_density_of_states_mass_mₑ": 9.0, "effective_density_of_valence_states_at_300_K_per_cm3": 6.7e+20, "valence_top_at": "Γ", "distance_to_the_next_valence_band_eV": 0.0}, "ground_state": {"method": "r²SCAN", "program": "dft", "energy_above_hull_meV_per_atom": 0, "magnetic_order": "none"}, "notes_on_the_results": {"notes": ["Four bands meet at the conduction bottom, to within 5 meV.", "Two bands meet at the valence top, to within 5 meV."]}, "run_times": {"this_property": ["r²SCAN single point with band energies, 5 runs (64 atoms, 4 k-points): from 16 s (bands at 4 k-points) to 8.8 min (bands at 320 k-points) on 16 vCPUs (AMD EPYC), summing to 21 min.", "BoltzTraP2, band interpolation and Boltzmann transport (64 atoms, 28 bands, 111 irreducible k-points): 2 s on 4 vCPUs (Intel Xeon).", "Together these used 5.6 vCPU-hours."]}}